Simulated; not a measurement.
{"formula": "VIr2Zn", "space_group": "P4/mmm", "property": "magnetic ground state among collinear orders", "method": {"name": "r²SCAN", "program": "dft", "known_error": "On metals of V to Ni other than oxides and halides in our tests, it told rightly whether a magnet has a net moment or is an antiferromagnet in 82 of 96, made strong magnets' net moments 14% too large on average, and gave moments to 13 of 22 that have no magnetic order. Its competing phases and elements may have used any of our builds. Put on one zero, their energies agreed within 0.13 meV per atom in nine of ten, but about one magnetic run in fifty ended in another state."}, "notes": ["The moments are spins alone, and a site's is that within a sphere whose radius is about 0.4 of its atom's shortest bond.", "The values with spin–orbit coupling rest on a further run, with no atom moved and the spins started along c. All the others leave it out.", "The polarisation is averaged over about 0.1 eV.", "Moments that are too large can reverse the polarisation's sign, as they do in iron.", "In our tests r²SCAN made most magnetic metals' net moments too large, a few by over half. A weak moment can be several times too large, and even a large one may not be real."], "caution": "Some of these results are doubtful; see the notes after them.", "structure": {"cell": {"a": 2.83, "c": 6.842}, "sites": [["V", "1a", 0, 0, 0], ["Ir", "2h", 0.5, 0.5, 0.2425], ["Zn", "1b", 0, 0, 0.5]], "relaxed_in": "r²SCAN", "starting_structure": "a calculated one from the Alexandria database"}, "values": {"magnetic_order": "ferromagnetic", "kind_of_order_is_decided_in_this_method": false, "net_moment_μB_per_formula_unit": 0.62, "magnetisation_T": 0.13, "site_moments_μB": {"V": 0.61, "Ir": -0.03}, "spin_polarisation_at_fermi_level_percent": 19, "with_spin_orbit": {"sizes_of_spin_moments_μB": {"V": 0.61}, "net_spin_moment_μB_per_formula_unit": 0.63}, "without_it_on_the_same_k_points": {"sizes_of_spin_moments_μB": {"V": 0.63}, "net_spin_moment_μB_per_formula_unit": 0.64}, "list_of_orders": [{"order": "parallel spins", "energy_meV_per_magnetic_atom": 0}, {"order": "spins opposed in none of the V–V pairs at 2.83 Å, none at 4.00 Å and all at 6.85 Å", "energy_meV_per_magnetic_atom": 1.5}, {"order": "spins opposed in 1/4 of the V–V pairs at 2.83 Å, half at 4.00 Å and none at 6.85 Å", "energy_meV_per_magnetic_atom": 14.1}, {"order": "spins opposed in half of the V–V pairs at 2.83 Å, half at 4.00 Å and none at 6.85 Å (0.4 μB on V)", "energy_meV_per_magnetic_atom": 18.2}]}, "ground_state": {"method": "r²SCAN", "program": "dft", "energy_above_hull_meV_per_atom": 14}, "notes_on_the_results": {"notes": ["By their coarse meshes of k-points, the list's energies can be several meV off.", "The magnetic order is undecided, since the lowest states are too close to rank with confidence. One of them has opposed spins and no net moment, and the values are for another.", "This is the lowest state found from nine collinear starts. The list's distances and energies, per V, are from rougher runs with fewer k-points, on the structure relaxed from parallel spins. With the full k-points, and relaxed only where that promised a gain, the best other state lies 0.1 meV per V higher. The list leaves out further states, from +23 up."]}}